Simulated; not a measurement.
{"reaction": "TiEtCl3 → TiCl3 + Et", "what": "Loss of Et from trichloro(ethyl)titanium as a radical, in the gas", "ligands": {"Et": "ethyl"}, "about": "Each species is calculated as one uncharged molecule in vacuum, in its lowest form found, whatever its form in a real solid, liquid or vapour. Molecules are chosen to fill series, and some have never been made.", "series": ["Loss of Et from MEtCl3 as a radical, in the gas", "Loss of X from TiCl3X as a radical, in the gas", "Loss of Et from TiEtZ3 as a radical, in the gas"], "method": {"program": "The DFT code, in Gaussian basis sets, with all electrons and scalar relativity (X2C).", "structures": "Shapes, conformers and spins were searched with the learned potential OrbMol-v2. The lowest few of each spin were then relaxed in PBE0-D3(BJ), which also gave the harmonic vibrations. That used x2c-TZVPPall on C and H, and the energies' basis on other atoms.", "energies": "Single points on those structures, each with a search for lower electronic states, in x2c-TZVPPall (quadruple zeta from K on) with added diffuse functions, and with no counterpoise correction. Open shells are unrestricted, and so is a singlet where that lowers it. Each species has the spin that is lowest in ωB97M-V, which is the main method. ωB97M(2) is a double hybrid. Its second-order term can fail badly for a partly filled d shell, above all in the first row.", "CCSD(T)": "On restricted Hartree–Fock orbitals, in x2c-TZVPPall, plus MP2's change on going to x2c-QZVPPall with added diffuse functions. Hf to Hg instead have cc-pwCVTZ-PP and cc-pwCVQZ-PP, with core potentials. The valence is correlated, with any shells just under it, and the rest is frozen. It isn't extrapolated to a complete basis.", "thermal_terms": "An ideal gas at 1 bar, of rigid rotors with PBE0-D3(BJ)'s unscaled harmonic vibrations. The entropy of modes under about 100 cm⁻¹ is damped by Grimme's formula. Only one conformer counts, so entropies and free energies of floppy molecules are rough. All the methods share these terms, and the spin–orbit shift.", "charges_and_bond_orders": "Intrinsic charges and spin populations come from the DFT code's own form of intrinsic atomic orbitals, and bond orders are Wiberg–Mayer indices in similar orbitals.", "spin_orbit_coupling": "Only degenerate radicals' first-order lowering is counted, from their PBE0 orbitals, or for a free atom from the DFT code's built-in PBE atom."}, "check_against_measurements": "On 30 measured transition metals' bond enthalpies (nearly all to F, Cl or methyl, and none of them to Zr or Hf), ωB97M-V is off by a mean of 18 kJ/mol (4.8%), and passes the marks that were set beforehand. Its changes between like molecules are 23% off, and 47 of the 49 clear ones have the right sign. The other methods' mean errors are PBE0-D3(BJ) 3.7%, r²SCAN-D4 6.2%, ωB97M(2) 5.3%, CCSD(T) 3.8% on 25. CCSD(T)'s leaves out 1 case with a free Cu atom or opposed spins, withheld by a rule made after this check showed that such values can be far off.", "check_of_the_search": "Of 139 random reactions that were searched again, with 2.5 times the effort and other random starts, 0 of 263 species and 2 of 32 saddles came out over 4 kJ/mol lower. The largest fall in a barrier was 41 kJ/mol (13%). The reaction enthalpies moved by a mean of 0.1 kJ/mol (0.04%). That leaves out 1 whose repeat hadn't ended.", "doubts": ["Some of these results are doubtful; see the notes after them."], "products_less_reactants": {"enthalpy_at_298_K_kJ_per_mol": {"ωB97M-V": 194.1, "PBE0-D3(BJ)": 198.8, "r²SCAN-D4": 211.5, "ωB97M(2)": 213.7, "CCSD(T)": 219.4}, "agreement": "The 5 values agree on its sign. They span 25 kJ/mol, or 13% of ωB97M-V's.", "its_parts_kJ_per_mol": {"ωB97M-V electronic energy": 204.0, "spin–orbit shift": 0.0, "PBE0-D3(BJ) zero-point energy": -12.6, "heating to 298 K": 2.8}, "PBE0-D3(BJ)_entropy_at_298_K_J_per_mol_K": 177, "ωB97M-V_Gibbs_energy_at_1_bar_kJ_per_mol": {"298 K": 141, "500 K": 105, "700 K": 70}, "D3(BJ)_dispersion's_part_of_PBE0's_value_kJ_per_mol": 14.7}, "the_broken_bond_in_PBE0-D3(BJ)": {"ligand": "Et", "distances_Å": {"Ti–C": 2.022}, "bond_order": 0.94, "relaxed_force_constant_N_per_m": 206, "ligand's_intrinsic_charge_e": -0.18, "ligand's_Bader_charge_e": -0.29, "electronic_energy_to_part_the_unrelaxed_fragments_kJ_per_mol": 248, "their_relaxation_afterwards_kJ_per_mol": {"the rest": -14, "the ligand": -24}}, "ceilings_on_the_rate": {"method": "A rough ceiling, as no path was searched: the equilibrium constant, times the rate at which the two products would rejoin if every collision of hard spheres 5 Å across did so, and at most kT/h. A barrier to rejoining, a change of spin or the need to line up makes the real rate lower, perhaps by powers of ten. It's the forward rate alone, in the high-pressure limit, so a small molecule at a reactor's pressure can be far slower, and a surface far faster. The rates aren't checked against measurements, and an error of 10 kJ/mol changes one 8-fold at 300 °C. The methods share their entropies, whose error can be tenfold too, and isn't in the spread.", "200 °C": {"log10_of_the_rate_per_s": {"ωB97M-V": -2.3, "PBE0-D3(BJ)": -2.8, "r²SCAN-D4": -4.2, "ωB97M(2)": -4.4, "CCSD(T)": -5.0}, "spread_across_methods_in_powers_of_ten": 2.8, "in_ωB97M-V": {"set_by": "the products' parting", "ΔH_kJ_per_mol": 193, "log10_of_the_prefactor_of_exp(−ΔH/RT)_per_s": 19.0}}, "300 °C": {"log10_of_the_rate_per_s": {"ωB97M-V": 1.4, "PBE0-D3(BJ)": 1.0, "r²SCAN-D4": -0.1, "ωB97M(2)": -0.3, "CCSD(T)": -0.9}, "spread_across_methods_in_powers_of_ten": 2.3, "in_ωB97M-V": {"set_by": "the products' parting", "ΔH_kJ_per_mol": 192, "log10_of_the_prefactor_of_exp(−ΔH/RT)_per_s": 18.9}}, "400 °C": {"log10_of_the_rate_per_s": {"ωB97M-V": 4.0, "PBE0-D3(BJ)": 3.7, "r²SCAN-D4": 2.7, "ωB97M(2)": 2.5, "CCSD(T)": 2.1}, "spread_across_methods_in_powers_of_ten": 2.0, "in_ωB97M-V": {"set_by": "the products' parting", "ΔH_kJ_per_mol": 191, "log10_of_the_prefactor_of_exp(−ΔH/RT)_per_s": 18.8}}}, "species": [{"species": "TiEtCl3", "name": "trichloro(ethyl)titanium", "formula": "C2H5Cl3Ti", "spin": "singlet", "starts_relaxed": {"by the learned potential": 16, "by DFT, until clearly higher": 1}, "in_PBE0-D3(BJ)": {"bonds_to_the_centre": [{"ligand": "Et", "count": 1, "distances_Å": {"Ti–C": 2.022}, "bond_order": 0.94, "relaxed_force_constant_N_per_m": 206, "ligand's_intrinsic_charge_e": -0.18}, {"ligand": "Cl", "count": 3, "distances_Å": {"Ti–Cl": 2.183}, "bond_order": 1.01, "relaxed_force_constant_N_per_m": 246, "ligand's_intrinsic_charge_e": -0.35}], "angles_degrees": {"C–Ti–Cl": [105], "Cl–Ti–Cl": [114]}, "centre's_charge_e": {"intrinsic": 1.24, "Bader": 1.99}, "dipole_moment_D": 2.09, "highest_filled_level_eV": -8.25, "orbital_gap_eV": 5.29, "zero_point_energy_kJ_per_mol": 178.3, "entropy_at_298_K_J_per_mol_K": 412, "strongest_harmonic_infrared_bands_[cm⁻¹,km/mol]": [[466, 53], [501, 136], [525, 77], [541, 96], [3040, 21]], "atoms_Å": "Ti 0.000 0.000 0.000; C -2.297 -1.389 -1.327; C -0.936 -0.782 -1.613; H -2.739 -1.795 -2.242; H -2.229 -2.206 -0.607; H -2.991 -0.648 -0.928; H -0.982 0.055 -2.320; H -0.216 -1.513 -2.002; Cl 0.233 -1.686 1.368; Cl -1.355 1.553 0.719; Cl 1.889 0.768 -0.779"}}, {"species": "TiCl3", "name": "titanium trichloride", "formula": "Cl3Ti", "spin": "doublet", "⟨S²⟩_in_ωB97M-V": 0.753, "starts_relaxed": {"by the learned potential": 16, "by DFT, until clearly higher": 5}, "in_PBE0-D3(BJ)": {"bonds_to_the_centre": [{"ligand": "Cl", "count": 3, "distances_Å": {"Ti–Cl": 2.19}, "bond_order": 0.99, "relaxed_force_constant_N_per_m": 248, "ligand's_intrinsic_charge_e": -0.4}], "angles_degrees": {"Cl–Ti–Cl": [120]}, "centre's_charge_e": {"intrinsic": 1.18, "Bader": 1.81}, "centre's_intrinsic_spin_population": 1.08, "dipole_moment_D": 0.0, "highest_filled_level_eV": -7.67, "orbital_gap_eV": 4.49, "zero_point_energy_kJ_per_mol": 9.9, "entropy_at_298_K_J_per_mol_K": 333, "strongest_harmonic_infrared_bands_[cm⁻¹,km/mol]": [[503, 340]], "atoms_Å": "Ti 0.000 0.000 0.000; Cl 0.498 -2.129 0.122; Cl -1.982 0.623 -0.694; Cl 1.484 1.506 0.572"}}, {"species": "Et", "name": "ethyl radical", "formula": "C2H5", "smiles": "[CH2]C", "spin": "doublet", "⟨S²⟩_in_ωB97M-V": 0.753}], "notes_on_the_results": {"doubts": ["ωB97M-V's reaction energy is 25 kJ/mol below CCSD(T)'s 229 (both electronic), so the main value is unsure."]}, "run_times": ["search over shapes, conformers and spins, with the learned potential OrbMol-v2, 3 runs (4 to 11 atoms): 14 to 33 s each on 4 vCPUs (AMD EPYC, Intel Xeon).", "PBE0-D3(BJ) relaxations and vibrations, in the DFT code, 3 runs (4 to 11 atoms): 20 to 280 s each on 4 vCPUs (AMD EPYC).", "single points in four functionals, with PBE0's charges and bond orders, in the DFT code, 3 runs (4 to 11 atoms): 19 to 324 s each on 4 vCPUs (AMD EPYC).", "CCSD(T) in a triple-zeta basis, and MP2 in a quadruple-zeta one, in the DFT code (11 atoms): 107 s on 16 vCPUs (AMD EPYC).", "CCSD(T) in a triple-zeta basis, and MP2 in a quadruple-zeta one, in the DFT code (4 atoms): 104 s on 8 vCPUs (AMD EPYC).", "CCSD(T) in a triple-zeta basis, and MP2 in a quadruple-zeta one, in the DFT code (7 atoms): 9 s on 4 vCPUs (AMD EPYC).", "PBE0-D3(BJ) single points of the two unrelaxed fragments, in the DFT code (4 atoms): 14 s on 4 vCPUs (AMD EPYC)."]}